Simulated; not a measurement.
{"film": "amorphous In–Ga–Zn oxide (In:Ga:Zn = 1:2:1)", "defect": "one added H", "series": "Added H atoms in amorphous In–Ga–Zn oxide (In:Ga:Zn = 1:2:1), from site to site", "method": "Plane-wave PAW DFT in our DFT code, at the one k-point (¼, ¼, ¼) and at the film's own fixed lattice. r²SCAN found the structures, with the middle of a smooth cutoff at 330 eV in the searches and then at 540 eV. HSE06, DD-PBE0 and HISS are single points at those structures, at 510 eV. DD-PBE0 has 1/ε∞ = 0.287 of exact exchange, by the film's calculated ε∞, and HISS is a double range-separated hybrid. An even number of electrons was relaxed without spin, and then tested for a lower magnetic state in r²SCAN, but in the hybrids only at saddles with a narrow gap. \"HSE06, relaxed\" is no single point, but has each structure converged again in HSE06. At each charge DFT relaxed starting structures about the site, and for a full shell that stayed there a learned potential proposed more. The lowest form at the site was taken, which needn't be the lowest in the cell. Where hops were searched, it then settled, step by step, into any lower minimum that it reaches with its electrons kept, either over less than 0.2 eV or, if that minimum is no hop away, by a way no higher than its lowest hop. Values are for the settled form unless they say otherwise. H was searched throughout one sphere, of radius 3.5 Å about an O, so its forms lie at different places. At +1 it's a hydroxyl. At −1 it was searched as H⁻ on metal, and separately as a hydroxyl beside two electrons that metals trap within 4.2 Å of the H, and a level takes the lower of those in each method unless it says otherwise. That second search mostly began by drawing two metals together as the O between them made way. It had no learned potential, hops or settling, so how fast its form arises is unknown, and charge 0 wasn't started from it. A hop moves an O or H by over 1.5 Å to another site, or changes what an H is bonded to. It keeps any trapped electrons at every minimum and saddle on its way, and in r²SCAN has a barrier back of at least 0.15 eV. Its barrier is r²SCAN's highest saddle over the start, with no zero-point energy or correction for images. Where it has several, those within 0.1 eV of that one were tested too, and some lower ones, as where its prefactor is large. Its rate adds the waiting time over any of them that lengthens the wait by a quarter or more in some method. An untested one may still be the slowest. A rate is along that one way, and counts no time in any minimum but the start. A hop's end may fall further. A single hop may be undone, so these aren't the activation energies of diffusion. Climbing-image nudged elastic bands (NEBs) ran towards the likeliest neighbouring minima. A saddle was sought at each hump, and any that converged was relaxed down both sides, until saddles, or NEBs with no hump, joined the two ends, or a few rounds had run. The lowest hops found are given, with each sort of end in turn. Rates are from harmonic transition-state theory with quantum modes and no thermal expansion, times Skodje and Truhlar's tunnelling factor for a parabolic barrier. A prefactor is one saddle's rate divided by exp(−barrier/kT), so it includes the zero-point energy, which the barrier leaves out. Every method's rate has r²SCAN's prefactor, in which any other mode within 15 cm⁻¹ of zero counts as 15. The modes are the whole cell's, at the lower cutoff. Structures and charges are r²SCAN's. In, Ga and Zn count as bonded to O within 2.65, 2.35 and 2.5 Å, and to H within 2.45, 2.2 and 2.25. A bond to O is broken or made if it passes that by 0.15 Å on both sides. Coordinates are in Å from the O, the vacant site, the H or the middle of two H.", "film's_making": "The film is modelled by 8 cubic, periodic and stoichiometric cells of 171 atoms, with no surface and no hydrogen of their own. A learned potential cooled each from a melt, at 10 K/ps from 1,900 to 700 K, at no pressure. r²SCAN relaxed the cells to zero pressure, though a cube keeps a shear stress of about 1 GPa, and aged them: it put a vacancy (neutral, and +2) or a proton at each O, or a hydride beside each metal atom, relaxed, undid that and relaxed again, and kept any form that was over 0.04 eV lower with no O–O or metal–metal bond. A wider search can still find lower ones. A sputtered or ALD film isn't made so, and its structure may differ.", "known_errors": "At 34 sites r²SCAN's search was repeated with twice the effort and another seed. Of their 50 lowest barriers, 37 stayed within 0.05 eV. The rest moved by a median of 24%, and three several-fold, mostly as the defect began in another form. At the full cutoff and with opposite finite differences, 12 hops' r²SCAN prefactors moved by 0.08 of a decade (root mean square; 20%), but the harmonic approximation itself wasn't tested. Converged again in cells eight times as large, in r²SCAN at the lower cutoff, 61 barriers moved by 0.10 eV (root mean square; 12% of their mean), and most where the defect rearranges the film widely. Nine more had saddles whose filled level lay over r²SCAN's conduction edge or within 0.3 eV of it, and at least four of those ionised. Even with their electrons kept at the defect, the nine fell by 25% on average (17% in HSE06 at those structures), and two by over 75%. At the same structures, 31 r²SCAN barriers differed in VASP by 0.05 eV (root mean square; 6%). Against the RPA at the same structures, 36 barriers of defects with H were on average 12% lower in r²SCAN, and 7 to 8% in HSE06 and DD-PBE0, while HISS's scattered by 12%. For 24 of bare vacancies, the root mean square difference was 5% in HSE06 and DD-PBE0, 10% in r²SCAN and 14% in HISS. ", "lab_check": "We found no measurement of single hops in a film, or of H⁻'s, so only H⁺'s long-range diffusion was tested. For H⁺ in crystalline In₂O₃, HSE06's diffusivity at 450 °C was 6 times the measured one, within our bar of 30 times, but its activation energy was 44% (0.21 eV) too high, which misses our bar of 25%. In amorphous InGaZnO₄, HSE06's diffusivity (a geometric mean of eight cells) was off from four measured ones by a factor of 12 (from the logarithms' root mean square), within the bar of 30, being about 12 times too low at 100 °C and 19 times too high at 400. Its activation energy was 54% (0.44 eV) over the slope through those four, which misses the bar of 25%, and the other methods' were 46 to 68% over. The search was widened after the first comparison, in which HSE06 had a factor of 14 and 61%. The four are from one study, by way of a later paper's figure, of films rich in H whose ratio we took to be 1:1:1, and don't lie on one line: deuterium's slope up to 200 °C is 0.89 eV, and H's from 300 °C is 1.29. In crystalline ZnO, where we set no bar as measured slopes disagree, HSE06's diffusivity at 300 °C was about 85 times two measured ones, which traps may lower. Models of films' anneals and transistors' drift that were built on like calculations have missed their tests against measurements.", "cell": {"atoms": "In18 Ga36 Zn18 O99", "side_Å": 12.86, "film's_density_g/cm³": 5.66}, "site": "cell 1, site 132, an O that was chosen at random, apart from its cell's others", "charges": [{"charge": "+1", "start": {"hydrogen_is": "a hydroxyl", "hydrogen": [{"nearest_O_Å": 0.981, "next_O_Å": 1.98, "between_those_O_Å": 2.9, "nearest_O's_metals": "Ga at 2.03 Å (5 O), Ga at 2.05 Å (5 O), Zn at 2.22 Å (5 O)", "Bader_charge_e": 0.6}]}, "search": "14 relaxations at neighbouring places, 34 NEBs and 38 saddles", "hops": [{"hop": "the proton moves to another O", "saddles_on_the_way": 1, "H_moves_Å": [1.1], "film's_change": {"furthest_move": "O by 0.44 Å"}, "saddle": {"its_unstable_mode_moves_most": "H", "hydrogen": [{"nearest_O_Å": 1.142, "next_O_Å": 1.33, "between_those_O_Å": 2.35, "nearest_O's_metals": "Ga at 1.88 Å (4 O), Ga at 1.99 Å (5 O), In at 2.52 Å (6 O)", "Bader_charge_e": 0.61}], "atoms_within_3.5_Å_of_the_moving_H_xyz": "H 0.00 0.00 0.00; O -0.66 0.61 -0.71; O 0.55 -0.02 1.21; Ga -0.48 1.69 0.96; Ga -2.34 -0.20 -0.90; Zn 2.47 0.39 0.54; O 0.45 -2.31 -1.11; O 1.36 2.34 0.84; Zn 1.12 -1.00 -2.49; Ga 0.77 -1.62 2.28; O 2.59 -0.54 -1.25; O -2.19 1.23 1.56; Ga -0.96 -2.92 -0.11; O -0.85 -2.46 1.70; O -2.45 -2.00 -0.78; O 2.45 -1.74 1.35", "imaginary_wavenumber_cm⁻¹": 772}, "end": {"hydrogen_is": "a hydroxyl", "hydrogen": [{"nearest_O_Å": 0.988, "next_O_Å": 1.99, "between_those_O_Å": 2.88, "nearest_O's_metals": "Ga at 1.92 Å (4 O), Ga at 1.98 Å (5 O), In at 2.56 Å (6 O)", "Bader_charge_e": 0.62}]}, "end_over_the_start_eV": {"r²SCAN": 0.55, "HSE06": 0.57, "DD-PBE0": 0.58, "HISS": 0.62, "HSE06, relaxed": 0.57}, "barrier_eV": {"r²SCAN": 0.71, "HSE06": 0.74, "DD-PBE0": 0.76, "HISS": 0.82, "HSE06, relaxed": 0.73}, "barrier's_range_across_methods": {"eV": 0.11, "percent_of_their_mean": 14}, "zero-point_change_eV": -0.12, "rates": {"100 °C": {"prefactor_THz": 300.0, "log10_of_the_rate_per_second": {"r²SCAN": 4.8, "HSE06": 4.5, "DD-PBE0": 4.2, "HISS": 3.4, "HSE06, relaxed": 4.6}, "range_in_decades": 1.5, "H's_rate_over_D's": 3.5}, "250 °C": {"prefactor_THz": 100.0, "log10_of_the_rate_per_second": {"r²SCAN": 7.1, "HSE06": 6.9, "DD-PBE0": 6.7, "HISS": 6.1, "HSE06, relaxed": 7.0}, "range_in_decades": 1.0, "H's_rate_over_D's": 2.5}, "400 °C": {"prefactor_THz": 61.0, "log10_of_the_rate_per_second": {"r²SCAN": 8.4, "HSE06": 8.3, "DD-PBE0": 8.1, "HISS": 7.6, "HSE06, relaxed": 8.3}, "range_in_decades": 0.8, "H's_rate_over_D's": 2.1}}}, {"hop": "the proton moves to another O", "saddles_on_the_way": 2, "H_moves_Å": [4.19], "film's_change": {"furthest_move": "O by 0.44 Å"}, "saddle": {"its_unstable_mode_moves_most": "H", "hydrogen": [{"nearest_O_Å": 1.119, "next_O_Å": 1.36, "between_those_O_Å": 2.47, "nearest_O's_metals": "Ga at 1.87 Å (4 O), Ga at 1.88 Å (4 O)", "Bader_charge_e": 0.6}], "atoms_within_3.5_Å_of_the_moving_H_xyz": "H 0.00 0.00 0.00; O 0.50 0.63 0.78; O -0.75 -0.67 -0.91; Ga -0.81 0.09 2.01; Zn 1.01 -0.41 -2.02; Ga 0.55 2.22 -0.21; O -0.08 1.52 -1.83; O -1.14 -1.64 1.52; Ga -0.73 -2.46 -0.13; Ga -1.87 0.68 -1.75; O 0.92 -2.59 -1.11; O -2.28 1.12 1.67; O 2.20 -2.01 1.25; O 2.93 -0.04 -1.61", "imaginary_wavenumber_cm⁻¹": 307}, "end": {"hydrogen_is": "a hydroxyl", "hydrogen": [{"nearest_O_Å": 0.985, "next_O_Å": 2.03, "between_those_O_Å": 2.96, "nearest_O's_metals": "Ga at 1.96 Å (4 O), Ga at 1.96 Å (4 O), Zn at 2.49 Å (4 O)", "Bader_charge_e": 0.62}]}, "end_over_the_start_eV": {"r²SCAN": 0.78, "HSE06": 0.83, "DD-PBE0": 0.85, "HISS": 0.91, "HSE06, relaxed": 0.83}, "barrier_eV": {"r²SCAN": 1.1, "HSE06": 1.12, "DD-PBE0": 1.14, "HISS": 1.22, "HSE06, relaxed": 1.12}, "barrier's_range_across_methods": {"eV": 0.12, "percent_of_their_mean": 10}, "zero-point_change_eV": -0.1, "rates": {"100 °C": {"prefactor_THz": 200.0, "log10_of_the_rate_per_second": {"r²SCAN": -0.6, "HSE06": -0.8, "DD-PBE0": -1.1, "HISS": -2.2, "HSE06, relaxed": -0.8}, "range_in_decades": 1.6, "H's_rate_over_D's": 2.6}, "250 °C": {"prefactor_THz": 93.0, "log10_of_the_rate_per_second": {"r²SCAN": 3.4, "HSE06": 3.2, "DD-PBE0": 3.0, "HISS": 2.2, "HSE06, relaxed": 3.2}, "range_in_decades": 1.1, "H's_rate_over_D's": 2.0}, "400 °C": {"prefactor_THz": 60.0, "log10_of_the_rate_per_second": {"r²SCAN": 5.5, "HSE06": 5.4, "DD-PBE0": 5.2, "HISS": 4.7, "HSE06, relaxed": 5.4}, "range_in_decades": 0.9, "H's_rate_over_D's": 1.7}}}, {"hop": "the proton moves to another O", "saddles_on_the_way": 3, "H_moves_Å": [2.79], "film's_change": {"furthest_move": "O by 0.45 Å"}, "saddle": {"its_unstable_mode_moves_most": "H", "hydrogen": [{"nearest_O_Å": 1.1, "next_O_Å": 1.38, "between_those_O_Å": 2.34, "nearest_O's_metals": "Ga at 1.89 Å (5 O), Zn at 2.10 Å (4 O), Ga at 2.17 Å (5 O)", "Bader_charge_e": 0.62}], "atoms_within_3.5_Å_of_the_moving_H_xyz": "H 0.00 0.00 0.00; O -0.75 0.79 -0.16; O 1.37 -0.19 -0.02; Ga 1.13 1.25 -1.14; Zn -0.93 0.70 1.93; O -0.94 -1.15 2.37; Ga 2.10 -1.80 0.48; O 0.76 0.38 -2.71; Ga -2.51 1.28 -0.62; O 0.78 1.51 2.37; Ga -0.81 -0.61 -2.80; O 0.65 -2.91 -0.03; O 2.12 -1.28 2.26; O -2.36 0.38 -2.35; In -0.96 -3.04 1.37; O -2.56 1.86 1.48", "imaginary_wavenumber_cm⁻¹": 549}, "end": {"hydrogen_is": "a hydroxyl", "hydrogen": [{"nearest_O_Å": 0.972, "next_O_Å": 2.69, "between_those_O_Å": 3.12, "nearest_O's_metals": "Ga at 2.03 Å (5 O), Ga at 2.14 Å (5 O), Zn at 2.17 Å (4 O)", "Bader_charge_e": 0.58}]}, "end_over_the_start_eV": {"r²SCAN": 0.8, "HSE06": 0.86, "DD-PBE0": 0.87, "HISS": 0.93, "HSE06, relaxed": 0.86}, "barrier_eV": {"r²SCAN": 1.25, "HSE06": 1.27, "DD-PBE0": 1.28, "HISS": 1.29, "HSE06, relaxed": 1.27}, "barrier's_range_across_methods": {"eV": 0.04, "percent_of_their_mean": 3}, "zero-point_change_eV": -0.12, "rates": {"100 °C": {"prefactor_THz": 1200.0, "log10_of_the_rate_per_second": {"r²SCAN": -1.8, "HSE06": -2.0, "DD-PBE0": -2.2, "HISS": -2.4, "HSE06, relaxed": -2.0}, "range_in_decades": 0.6, "H's_rate_over_D's": 3.3}, "250 °C": {"prefactor_THz": 460.0, "log10_of_the_rate_per_second": {"r²SCAN": 2.6, "HSE06": 2.5, "DD-PBE0": 2.3, "HISS": 2.2, "HSE06, relaxed": 2.5}, "range_in_decades": 0.4, "H's_rate_over_D's": 2.4}, "400 °C": {"prefactor_THz": 280.0, "log10_of_the_rate_per_second": {"r²SCAN": 5.1, "HSE06": 5.0, "DD-PBE0": 4.9, "HISS": 4.8, "HSE06, relaxed": 5.0}, "range_in_decades": 0.3, "H's_rate_over_D's": 2.0}}}]}, {"charge": "−1", "start": {"hydrogen_is": "H on metal", "hydrogen": [{"nearest_O_Å": 2.387, "its_metals": "Ga at 1.65 Å (4 O), In at 2.13 Å (5 O), In at 2.44 Å (5 O)", "Bader_charge_e": -0.48}]}, "search": "41 relaxations at neighbouring places, 22 NEBs and 25 saddles", "ionising": "It can give electrons to the conduction band, as it becomes a hydroxyl. In r²SCAN the lowest such way found has its top 1.12 eV over the start. That is only an upper bound, and has no rate, since the band lies well over its true edge at this k-point.", "hops": [{"hop": "H moves among the metals", "saddles_on_the_way": 2, "H_moves_Å": [2.81], "film's_change": {"furthest_move": "O by 2.00 Å", "move_over_0.5_Å": "7 O, 1 Zn and 1 Ga", "bonds_broken": "2 In–O, 1 Ga–O and 5 Zn–O", "bonds_made": "1 In–O, 3 Ga–O and 3 Zn–O"}, "saddle": {"its_unstable_mode_moves_most": "H", "hydrogen": [{"nearest_O_Å": 2.447, "its_metals": "In at 1.80 Å (5 O), Zn at 2.11 Å (4 O)", "Bader_charge_e": -0.43}], "atoms_within_3.5_Å_of_the_moving_H_xyz": "H 0.00 0.00 0.00; In 1.37 0.95 0.68; Zn -0.63 1.24 -1.58; O -2.23 0.79 -0.61; O -0.55 -2.39 -0.46; In -2.25 -1.34 0.06; O 1.62 1.50 -1.44; O -0.39 2.07 1.67; O -0.04 -0.43 -2.67; O 1.02 -0.33 2.63; O 2.79 -0.65 0.68; O -2.26 -0.52 1.99; Zn -2.27 1.64 1.23; Ga 1.73 0.10 -2.64; Ga -0.73 -1.00 2.92", "imaginary_wavenumber_cm⁻¹": 59}, "end": {"hydrogen_is": "H on metal", "hydrogen": [{"nearest_O_Å": 2.461, "its_metals": "In at 1.75 Å (4 O), Zn at 1.87 Å (3 O)", "Bader_charge_e": -0.42}]}, "end_over_the_start_eV": {"r²SCAN": -0.23, "HSE06": -0.15, "DD-PBE0": -0.12, "HISS": -0.05, "HSE06, relaxed": -0.16}, "barrier_eV": {"r²SCAN": 0.34, "HSE06": 0.39, "DD-PBE0": 0.42, "HISS": 0.51, "HSE06, relaxed": 0.38}, "barrier's_range_across_methods": {"eV": 0.17, "percent_of_their_mean": 42}, "zero-point_change_eV": -0.07, "other_saddles_that_slow_it": [{"over_r²SCAN's_highest_eV": {"r²SCAN": -0.14, "HSE06": -0.17, "DD-PBE0": -0.18, "HISS": -0.23}, "imaginary_wavenumber_cm⁻¹": 83, "zero-point_change_eV": -0.04, "prefactor_THz": {"100 °C": 20.0, "250 °C": 16.0, "400 °C": 15.0}}], "rates": {"100 °C": {"prefactor_THz": 180.0, "log10_of_the_rate_per_second": {"r²SCAN": 9.6, "HSE06": 9.0, "DD-PBE0": 8.6, "HISS": 7.3, "HSE06, relaxed": 9.1}, "range_in_decades": 2.3, "H's_rate_over_D's": 1.2}, "250 °C": {"prefactor_THz": 120.0, "log10_of_the_rate_per_second": {"r²SCAN": 10.7, "HSE06": 10.3, "DD-PBE0": 10.0, "HISS": 9.1, "HSE06, relaxed": 10.3}, "range_in_decades": 1.5, "H's_rate_over_D's": 1.1}, "400 °C": {"prefactor_THz": 110.0, "log10_of_the_rate_per_second": {"r²SCAN": 11.3, "HSE06": 11.0, "DD-PBE0": 10.8, "HISS": 10.1, "HSE06, relaxed": 11.0}, "range_in_decades": 1.1, "H's_rate_over_D's": 1.1}}, "notes": ["Its rates, and H's over D's (in r²SCAN), count the other saddle given too, while the barrier and the prefactor beside them are those of r²SCAN's highest alone. A height over it is from single points at both saddles, as the search left them, with spin tested only at a narrow gap. Relaxed HSE06 takes HSE06's."]}, {"hop": "H moves among the metals", "saddles_on_the_way": 1, "H_moves_Å": [3.36], "film's_change": {"furthest_move": "O by 0.66 Å", "move_over_0.5_Å": "1 O and 1 In", "bonds_made": "1 In–O"}, "saddle": {"its_unstable_mode_moves_most": "H", "hydrogen": [{"nearest_O_Å": 2.449, "its_metals": "Zn at 1.61 Å (3 O), Ga at 2.14 Å (4 O)", "Bader_charge_e": -0.43}], "atoms_within_3.5_Å_of_the_moving_H_xyz": "H 0.00 0.00 0.00; Zn -0.36 0.64 -1.43; Ga 0.52 -2.03 0.41; O -1.23 -2.11 -0.24; O 0.55 -1.25 2.04; O 1.52 1.23 -1.64; Zn 2.03 -0.14 1.57; O 2.34 -1.38 -0.01; O -0.94 1.84 1.97; O -2.98 0.49 0.38; O -1.76 2.21 -1.13; Ga -2.72 -1.31 0.48; O -0.60 -0.54 -3.01; Ga 2.14 2.31 -0.28; Ga -1.17 2.91 0.50; O 2.20 1.84 1.57", "imaginary_wavenumber_cm⁻¹": 110}, "end": {"hydrogen_is": "H on metal", "hydrogen": [{"nearest_O_Å": 2.354, "its_metals": "Zn at 1.60 Å (3 O), Ga at 2.03 Å (4 O)", "Bader_charge_e": -0.44}]}, "end_over_the_start_eV": {"r²SCAN": 0.78, "HSE06": 0.82, "DD-PBE0": 0.83, "HISS": 0.87, "HSE06, relaxed": 0.81}, "barrier_eV": {"r²SCAN": 1.04, "HSE06": 1.12, "DD-PBE0": 1.15, "HISS": 1.22, "HSE06, relaxed": 1.12}, "barrier's_range_across_methods": {"eV": 0.18, "percent_of_their_mean": 16}, "zero-point_change_eV": -0.07, "rates": {"100 °C": {"prefactor_THz": 210.0, "log10_of_the_rate_per_second": {"r²SCAN": 0.2, "HSE06": -0.8, "DD-PBE0": -1.2, "HISS": -2.2, "HSE06, relaxed": -0.8}, "range_in_decades": 2.4, "H's_rate_over_D's": 1.3}, "250 °C": {"prefactor_THz": 160.0, "log10_of_the_rate_per_second": {"r²SCAN": 4.1, "HSE06": 3.4, "DD-PBE0": 3.1, "HISS": 2.4, "HSE06, relaxed": 3.4}, "range_in_decades": 1.7, "H's_rate_over_D's": 1.2}, "400 °C": {"prefactor_THz": 140.0, "log10_of_the_rate_per_second": {"r²SCAN": 6.3, "HSE06": 5.8, "DD-PBE0": 5.5, "HISS": 5.0, "HSE06, relaxed": 5.7}, "range_in_decades": 1.3, "H's_rate_over_D's": 1.1}}}]}], "note_on_the_runs": "A run of rough relaxations has up to four, with the time of all and the steps of the longest.", "run_times": ["rough r²SCAN relaxations of a search, in our DFT code, 16 runs (172 atoms): 105 to 511 s each on 8 vCPUs (AMD EPYC).", "rough r²SCAN bands, with their saddles and descents, in our DFT code, 56 runs (172 atoms): 91 to 2,211 s each on 8 vCPUs (AMD EPYC).", "r²SCAN saddle search and single point, in our DFT code, 6 runs (172 atoms): 260 to 432 s each on 8 vCPUs (AMD EPYC).", "single points in HSE06, DD-PBE0, HISS, with the search for lower states, in our DFT code, 10 runs (172 atoms): 40 to 59 s each on one H200.", "HSE06 saddle search and single point, in our DFT code, 5 runs (172 atoms): 26 to 64 s each on one H200.", "r²SCAN relaxation and single point, in our DFT code, 5 runs (172 atoms): 198 to 266 s each on 8 vCPUs (AMD EPYC).", "HSE06 relaxation and single point, in our DFT code, 5 runs (172 atoms): 22 to 32 s each on one H200.", "the whole cell's rough r²SCAN force constants, by finite differences, in our DFT code, 7 runs (172 atoms): 176 to 247 s each on one H200.", "the whole cell's rough r²SCAN force constants, by finite differences, in our DFT code (172 atoms): 184 s on one H100.", "single points in r²SCAN, HSE06, DD-PBE0, HISS, with the search for lower states, in our DFT code, 2 runs (172 atoms): 41 to 49 s each on one H100."]}